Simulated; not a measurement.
{"what": "The passage of one Ni atom through monolayer 1H-MoS₂ with no defect, at 2% biaxial tension.", "series": ["Metals through monolayer 1H-MoS₂ with no defect, at 2% biaxial tension (the metal changes)", "Ni through monolayer 1H-MoS₂ with no defect, under biaxial tension (the strain changes)"], "method": "Plane-wave PAW DFT in our DFT code, with a smooth cutoff about 480 eV, Gaussian smearing of 0.01 eV, a dipole correction and a search for lower electronic states at each minimum and top. Structures, and every value that names no other method, are from r²SCAN+rVV10 on Γ alone, at its own lattice constant. The values of HSE06+rVV10, rev-vdW-DF2, RPBE are single points at those structures, and not their own minima or saddles. HSE06's rVV10 has our DFT code's own fitted damping. RPBE has no dispersion. Each value under energies includes the change that r²SCAN+rVV10 gave on a Γ-centred 3×3 k-mesh. The periodic cell is neutral, with one guest, and the sheet free-standing, with no substrate, metal film or field. Energies are static, with no zero-point or thermal terms, and with collinear spin and no spin–orbit coupling.", "search": "The learned potential PET-MAD-S 1.6 proposed the structures: it dropped the atom on up to ten spots of each face (or of one, where they're alike) and put it at 16 random places in the sheet, all within 2.5 Å of the cell's middle, and relaxed 10 ways through, of which 2 had their minima relaxed in DFT. The minima and tops given here were then relaxed in r²SCAN+rVV10, with every atom free and the cell fixed, the tops by a climbing elastic band. The atom was also dropped on any of the usual sites that those lacked in r²SCAN+rVV10 itself. The path is the lowest over all those hops, which may be joined through copies by symmetry. Hops that looked far lower than the highest weren't climbed. No path was tried on which the atom stays behind in place of one of the sheet's, so a lower route may exist.", "lab_check": "The barriers are unchecked, as we found no measured one for a metal's passage through a known opening. Against related measurements, mostly on supported sheets or bulk crystals, r²SCAN+rVV10 missed two of our marks. Taking a top under the free atom's energy plus 0.3 eV as passable, it gave 4 of 5 reported outcomes (3 of them inferred with DFT's help), but not the only one that was blocked, Au at bilayer silica. For K on graphene it gave a binding 46% (0.46 eV) stronger, and a height just over 7% lower, than those on graphite, against marks of 25% and 7%. It met our marks on 6 bond lengths in graphene's holes (1.2% off on average; 4 are EXAFS fits of N-doped carbon powders) and on adatoms' sites and magnetism (5 of 6 right, but not Co's site).", "known_errors": "The search can miss a lower path or minimum. A second one, with other random starts and twice the effort, moved 5 of 58 random cases' barriers by over 0.1 eV: one down by 0.4 eV (53%), and four up by 8 to 14%. Another learned potential led DFT to a barrier over 0.1 eV lower in 2 of 27 (by 4 to 5%), and to such a deeper minimum in 1 of 28 (by 7% of its binding). Cells about twice as large moved 10 barriers by 0.05 eV on average (1.5% of their mean, but 45% of the smallest), and their binding energies by up to 7%, though the cases that depend most on the k-mesh weren't among them. In 4 cases VASP, on the same structures, differed by up to 0.02 eV in the barrier (at most 8%) and up to 0.13 eV in the binding energy (29% of that one).", "definitions": "A minimum counts if the guest has pulled none of the sheet's atoms from its place, or else only where no other was found. A landing is the lowest such one that an atom dropped from that side relaxed into, which can lie within the sheet, or at which the proposed paths stopped at over 2.1 Å from the middle on that side, if the way from there has the same top. A barrier is the path's top over that landing, so it leaves out the energy to get away again afterwards. The binding energy is the free atom's and the empty sheet's, less that of the deepest minimum that counts, which needn't lie on the path. A height is over the sheet's middle plane, as that lies about the atom. The solid metal is fcc Ni.", "empty_sheet": {"cell": "Mo27S54", "unstrained_lattice_constant_A": 3.172, "faces_are_alike": true, "widest_straight_channel_radius_to_the_nuclei_A": 1.87, "cell_moment_muB": {"r²SCAN+rVV10": 0.0, "HSE06+rVV10": 0.0, "rev-vdW-DF2": 0.0, "RPBE": 0.0}, "highest_filled_and_lowest_empty_level_from_the_upper_vacuum_eV": {"r²SCAN+rVV10": [-6.02, -4.72], "HSE06+rVV10": [-6.33, -4.63]}}, "free_atom_moment_muB": {"r²SCAN+rVV10": 2.0, "HSE06+rVV10": 2.0, "rev-vdW-DF2": 2.0, "RPBE": 2.0}, "energies": {"barrier_from_above_eV": {"r²SCAN+rVV10": 2.73, "HSE06+rVV10": 2.59, "rev-vdW-DF2": 2.75, "RPBE": 3.03}, "binding_energy_eV": {"r²SCAN+rVV10": 3.35, "HSE06+rVV10": 2.38, "rev-vdW-DF2": 3.5, "RPBE": 2.73}, "top_over_the_free_atom_eV": {"r²SCAN+rVV10": -0.62, "HSE06+rVV10": 0.21, "rev-vdW-DF2": -0.75, "RPBE": 0.29}, "deepest_minimum_over_the_solid_metal_eV": {"r²SCAN+rVV10": 1.49}, "top_over_the_solid_metal_eV": {"r²SCAN+rVV10": 4.22}}, "agreement": {"barrier_from_above": "The 4 functionals span 0.44 eV (16% of r²SCAN+rVV10's value), and agree on the sign.", "binding_energy": "The 4 functionals span 1.12 eV (33% of r²SCAN+rVV10's value), and agree on the sign.", "top_over_the_free_atom": "The 4 functionals span 1.04 eV (168% of r²SCAN+rVV10's value), and differ in sign."}, "rates": {"about": "log₁₀ of the passages a second of an atom at the upper landing, by Arrhenius's law with an assumed, and not calculated, attempt frequency of 10¹³ per second. It leaves out getting away on the far side, and the atom's leaving by easier ways.", "at_100_C": {"r²SCAN+rVV10": -23.9, "HSE06+rVV10": -22.0, "rev-vdW-DF2": -24.1, "RPBE": -27.9, "spread_in_decades": 5.9}, "at_400_C": {"r²SCAN+rVV10": -7.4, "HSE06+rVV10": -6.4, "rev-vdW-DF2": -7.6, "RPBE": -9.7, "spread_in_decades": 3.3}}, "landing_from_above": {"height_A": 2.47, "nearest_neighbours_A": {"S": [2.11, 2.11, 2.11], "Mo": [2.5]}, "guest_hirshfeld_moment_muB": 0.0, "guest_bader_charge_e": 0.42, "largest_move_of_a_sheet_atom_A": 0.07, "cell_moment_muB": {"r²SCAN+rVV10": 0.0, "HSE06+rVV10": 0.0, "rev-vdW-DF2": 0.0, "RPBE": 0.0}, "highest_filled_and_lowest_empty_level_from_the_upper_vacuum_eV": {"r²SCAN+rVV10": [-5.72, -4.56], "HSE06+rVV10": [-6.06, -4.48]}}, "top_of_the_path": {"height_A": 0.0, "nearest_neighbours_A": {"Mo": [2.22, 2.22, 2.22], "S": [2.42, 2.42, 2.42, 2.42, 2.42, 2.42]}, "guest_hirshfeld_moment_muB": 0.0, "guest_bader_charge_e": 0.22, "largest_move_of_a_sheet_atom_A": 0.35, "cell_moment_muB": {"r²SCAN+rVV10": 0.0, "HSE06+rVV10": 0.0, "rev-vdW-DF2": 0.0, "RPBE": 0.0}, "highest_filled_and_lowest_empty_level_from_the_upper_vacuum_eV": {"r²SCAN+rVV10": [-5.54, -4.92], "HSE06+rVV10": [-5.85, -4.81]}, "energy_of_bending_the_sheet_alone_eV": 2.77}, "path": {"about": "From above to below, in r²SCAN+rVV10, without the finer mesh. Energies count from the landing from above, and the images' include the smearing's entropy.", "steps": [{"minimum_eV": 0.0, "height_A": 2.47, "nearest_neighbours_A": {"S": [2.11, 2.11, 2.11], "Mo": [2.5]}}, {"hop": "not climbed, as it looked far lower than the highest"}, {"minimum_eV": 0.2, "height_A": 2.03, "nearest_neighbours_A": {"S": [2.06, 2.06, 2.06], "Mo": [2.78, 2.78, 2.78]}}, {"hop": "climbed", "top_eV": 2.75, "images_height_A": [2.03, 1.45, 0.67, 0.0, -0.56, -1.06, -1.59, -2.03], "images_eV": [0.2, 0.75, 1.51, 2.75, 1.7, 1.13, 0.56, 0.2], "images_cell_moment_muB": [0, 0, 0, 0, 0, 0, 0, 0]}, {"minimum_eV": 0.2, "height_A": -2.03, "nearest_neighbours_A": {"S": [2.06, 2.06, 2.06], "Mo": [2.78, 2.78, 2.78]}}, {"hop": "not climbed, as it looked far lower than the highest"}, {"minimum_eV": 0.0, "height_A": -2.47, "nearest_neighbours_A": {"S": [2.11, 2.11, 2.11], "Mo": [2.5]}}], "higher_paths_tops_eV": [3.46]}, "structures": {"about": "Cartesian positions in Å, from r²SCAN+rVV10, of the guest and of 24 of the sheet's atoms about its way.", "cell": [[14.561, 8.407, 0.0], [-14.561, 8.407, 0.0], [0.0, 0.0, 17.0]], "empty": ["Mo 3.24 1.87 0.00", "S -3.24 3.74 1.54", "S -3.24 3.74 -1.54", "Mo 0.00 1.87 0.00", "S 1.62 0.93 1.54", "S 1.62 0.93 -1.54", "Mo -1.62 4.67 0.00", "S 0.00 3.74 1.54", "S 0.00 3.74 -1.54", "Mo 1.62 4.67 0.00", "S 3.24 3.74 1.54", "S 3.24 3.74 -1.54", "Mo -1.62 -0.93 0.00", "S 0.00 -1.87 1.54", "S 0.00 -1.87 -1.54", "Mo 1.62 -0.93 0.00", "Mo -4.85 -0.93 0.00", "S -3.24 -1.87 1.54", "S -3.24 -1.87 -1.54", "S -4.85 0.93 1.54", "S -4.85 0.93 -1.54", "Mo -3.24 1.87 0.00", "S -1.62 0.93 1.54", "S -1.62 0.93 -1.54"], "landing_from_above": ["Ni 0.00 1.87 2.48", "Mo 3.25 1.88 0.01", "S -3.24 3.74 1.54", "S -3.24 3.74 -1.53", "Mo 0.00 1.87 -0.02", "S 1.66 0.91 1.59", "S 1.62 0.93 -1.52", "Mo -1.63 4.68 0.01", "S 0.00 3.79 1.59", "S 0.00 3.74 -1.52", "Mo 1.63 4.68 0.01", "S 3.24 3.74 1.54", "S 3.24 3.74 -1.53", "Mo -1.62 -0.95 0.01", "S 0.00 -1.88 1.54", "S 0.00 -1.87 -1.53", "Mo 1.62 -0.95 0.01", "Mo -4.85 -0.93 0.00", "S -3.24 -1.88 1.54", "S -3.23 -1.87 -1.54", "S -4.87 0.93 1.54", "S -4.85 0.94 -1.54", "Mo -3.25 1.88 0.01", "S -1.66 0.91 1.59", "S -1.62 0.93 -1.52"], "top_of_the_path": ["Ni -1.62 2.80 0.00", "Mo 3.30 1.82 0.00", "S -3.26 3.75 1.50", "S -3.26 3.75 -1.50", "Mo 0.30 1.69 0.00", "S 1.78 0.84 1.60", "S 1.78 0.84 -1.60", "Mo -1.62 5.02 0.00", "S 0.03 3.75 1.50", "S 0.03 3.75 -1.50", "Mo 1.66 4.69 0.00", "S 3.25 3.72 1.54", "S 3.25 3.72 -1.54", "Mo -1.62 -0.98 0.00", "S 0.02 -1.87 1.54", "S 0.02 -1.87 -1.54", "Mo 1.69 -0.97 0.00", "Mo -4.93 -0.97 0.00", "S -3.25 -1.87 1.54", "S -3.25 -1.87 -1.54", "S -5.02 0.84 1.60", "S -5.02 0.84 -1.60", "Mo -3.54 1.69 0.00", "S -1.62 0.90 1.50", "S -1.62 0.90 -1.50"]}, "run_times": ["relaxation with r²SCAN+rVV10 in our DFT code (3 atoms): 6 s on 8 vCPUs (AMD EPYC).", "starting structures, relaxed by the learned potential PET-MAD-S 1.6 (81 atoms): 57 s on 4 vCPUs (AMD EPYC).", "r²SCAN+rVV10 relaxations in our DFT code, with searches for lower electronic states, 9 runs (81 to 82 atoms): 115 to 2,030 s each on 16 vCPUs (AMD EPYC, AMD EPYC 9755).", "a search for resting places and paths, by the learned potential PET-MAD-S 1.6 (82 atoms): 1,486 s on 8 vCPUs (Intel Xeon).", "r²SCAN+rVV10 climbing elastic band in our DFT code, with a search for lower electronic states at its top, 3 runs (82 atoms): 723 to 4,001 s each on 16 vCPUs (AMD EPYC, Intel Xeon).", "single points in our DFT code, with searches for lower electronic states, by r²SCAN+rVV10, rev-vdW-DF2, RPBE, 4 runs (1 to 82 atoms): 107 to 1,242 s each on 16 vCPUs (AMD EPYC, Intel Xeon).", "HSE06+rVV10 single point in our DFT code, started from r²SCAN+rVV10's, with searches for lower electronic states, 2 runs (82 atoms): 46 to 62 s each on one H100.", "single points in our DFT code, with searches for lower electronic states, by r²SCAN+rVV10 (81 atoms): 460 s on 16 vCPUs (Intel Xeon).", "HSE06+rVV10 single point in our DFT code, started from r²SCAN+rVV10's, with searches for lower electronic states, 2 runs (1 to 81 atoms): 30 to 31 s each on one H200.", "r²SCAN+rVV10 relaxation of the solid metal in our DFT code (1 atoms): 8 s on 8 vCPUs (AMD EPYC)."]}